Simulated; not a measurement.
{"formula": "GaAlO3", "space_group": "C2/m", "property": "Bader charges", "method": {"name": "r²SCAN, with Bader's analysis of the density", "program": "our DFT code", "known_error": "In our tests on over 100 crystals, our DFT code's and VASP's mean charges of an element differed by 0.01 e in the median, and by about 0.3 e at most, in perchlorates, where our DFT code's match a calculation with all the electrons."}, "notes": ["Sites are numbered by element in the order of the structure's list, and are given only where an element's atoms differ by 0.05 e or more.", "A Bader charge is not an oxidation state: in a salt it's usually smaller, and in an alloy it also counts how the atoms share the space.", "Our own script averages the atoms' charges, and gives any maximum of the density on a bond between two like atoms of a non-metal or metalloid to those atoms.", "The remaining notes are on the crystal's structure and ground state.", "The gap in r²SCAN is typically 20 to 30% too narrow, by our tests."], "values": {"mean_charges_e": {"Ga": 1.95, "Al": 2.59, "O": -1.51}, "charges_of_unlike_sites_e": {"O1": -1.54, "O2": -1.58, "O3": -1.43}, "mean_basin_volumes_Å3": {"Ga": 8.2, "Al": 3.3, "O": 12.6}}, "structure": {"cell": {"a": 12.003, "b": 2.954, "c": 5.724, "beta": 104.26}, "sites": [["Ga", "4i", 0.0915, 0, 0.2969], ["Al", "4i", 0.3399, 0, 0.1816], ["O", "4i", 0.1651, 0, 0.6174], ["O", "4i", 0.1751, 0, 0.0611], ["O", "4i", 0.4988, 0, 0.2409]], "relaxed_in": "r²SCAN", "starting_structure": "an ordered model of a disordered alloy, made by putting other elements into a structure from the Materials Project or the Crystallography Open Database and relaxing it with the learned potential PET-OMat"}, "ground_state": {"method": "r²SCAN", "program": "our DFT code", "energy_above_hull_meV_per_atom": 2, "magnetic_order": "none"}, "run_times": {"this_property": ["Our DFT code, r²SCAN single point with Bader charges (10 atoms, 450 k-points): 16 s on 4 vCPUs (AMD EPYC)."]}}